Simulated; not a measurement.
{"material": "amorphous B₀.₇Y₀.₃O₁.₅ on GaN", "family": "amorphous insulators on GaN and silicon carbide", "design": {"channel": "GaN", "host": "B", "guest": "Y", "share": 0.3, "nitrogen": 0}, "what": "one periodic stack of amorphous B₀.₇Y₀.₃O₁.₅ and GaN(0001), with two interfaces", "formula": "Ga120Y15B35H18N120O84", "method": "Quenched from the melt with the learned potential PET-MAD, and partly relaxed in r²SCAN with the channel's inner planes held. The barriers use this stack's line-up, HSE06 edges for the channel, and dielectric-dependent PBE0 edges for the vibrating glass. The channel is two mirrored halves, whose backs are capped with hydrogen and face each other across a gap.", "check_against_measurements": {"summary": "Barriers for holes were compared with 18 photoemission values from three groups, mostly of simple oxides on GaN. A change of insulator within one group's values was 0.63 eV off, against 1.03 eV for predicting no change, but among the metal oxides alone it was hardly better than predicting no change. Barriers for electrons failed the same check (1.6 eV off, no better than no change), and oxynitrides, the interface's own dipole and the other properties are unchecked.", "properties": {"barrier for holes": {"bar": "missed, with an error in a change of 0.63 eV, where 0.5 was allowed and predicting no change gives 1.03", "least_change_taken_as_resolved": "0.65 eV"}}, "failed": {"barrier for electrons": "an error in a change of 1.63 eV, against a bar of 0.50 and 1.60 for predicting no change"}}, "known_limit": "Against 12 measured cases on GaN and SiC, ten of this method's conduction edges were within about 0.8 eV, as often high as low. MgO's was about 3 eV too low, and that of an oxide of Al and Ti 1.5 eV too high. So a change in the barrier for electrons between insulators was no better than predicting none.", "caveats": ["By our own rule, a cell is partly crystallised if its cations' strongest Bragg peak is over half a perfect crystal's. Glassy ones have 0.15 to 0.4 of it, and some lie between.", "The hybrid's gaps of these glasses can miss those of real films by about 2 eV either way. Silica's is 9.9 eV against a measured 8.9 (Afanas'ev and Stesmans, 2000), and MgO's barriers on GaN are 2.3 eV for holes and 0.1 for electrons, against a measured 1.2 and 2.8 (Supardan and colleagues, 2019)."], "quench_ps": 13.8, "partly_crystallised": false, "strongest_bragg_peak_of_the_cations": 0.159, "barriers_ev": {"electrons": 3.328, "holes": 1.62}, "r2scan_gap_at_one_k_point_ev": 1.958, "largest_force_left_ev_angstrom": 0.073, "structure_from_learned_potential": {"lattice_angstrom": [[9.567, 5.524, 0.0], [-9.567, 5.524, 0.0], [0.0, 0.0, 46.944]], "sites_fractional": [["Ga", 0.019, 0.511, 0.5998], ["Ga", 0.1714, 0.8412, 0.5977], ["Ga", 0.0009, 0.0006, 0.5981], ["Ga", 0.1723, 0.3374, 0.5968], ["Ga", 0.3185, 0.6516, 0.5971], ["Ga", 0.3306, 0.172, 0.599], ["Ga", 0.5017, 0.5061, 0.5966], ["Ga", 0.6613, 0.8347, 0.599], ["Ga", 0.4913, 0.992, 0.5954], ["Ga", 0.6701, 0.3339, 0.5943], ["Ga", 0.8329, 0.6618, 0.5964], ["Ga", 0.8359, 0.1726, 0.5977], ["N", 0.1675, 0.6776, 0.5823], ["N", 0.3346, 0.0102, 0.5834], ["N", 0.1655, 0.1658, 0.5833], ["N", 0.3354, 0.4973, 0.5817], ["N", 0.4918, 0.8234, 0.5845], ["N", 0.5027, 0.3367, 0.5853], ["N", 0.6709, 0.6734, 0.5844], ["N", 0.8316, 0.0021, 0.5859], ["N", 0.6634, 0.1616, 0.5845], ["N", 0.8396, 0.4977, 0.583], ["N", 0.9987, 0.8317, 0.5848], ["N", 0.0021, 0.3354, 0.5845], ["Ga", 0.1662, 0.6678, 0.5419], ["Ga", 0.3326, 0.0014, 0.5422], ["Ga", 0.1667, 0.1665, 0.5423], ["Ga", 0.3331, 0.4995, 0.5413], ["Ga", 0.4986, 0.8308, 0.5425], ["Ga", 0.4992, 0.3334, 0.5425], ["Ga", 0.6675, 0.668, 0.5426], ["Ga", 0.8335, 0.0002, 0.5431], ["Ga", 0.6666, 0.1657, 0.5421], ["Ga", 0.8356, 0.5004, 0.542], ["Ga", 0.0004, 0.8331, 0.5428], ["Ga", 0.0007, 0.3345, 0.5428], ["N", 0.0, 0.5, 0.5287], ["N", 0.1667, 0.8333, 0.5287], ["N", 0.0, 0.0, 0.5287], ["N", 0.1667, 0.3333, 0.5287], ["N", 0.3333, 0.6667, 0.5287], ["N", 0.3333, 0.1667, 0.5287], ["N", 0.5, 0.5, 0.5287], ["N", 0.6667, 0.8333, 0.5287], ["N", 0.5, 0.0, 0.5287], ["N", 0.6667, 0.3333, 0.5287], ["N", 0.8333, 0.6667, 0.5287], ["N", 0.8333, 0.1667, 0.5287], ["Ga", 0.0, 0.5, 0.487], ["Ga", 0.1667, 0.8333, 0.487], ["Ga", 0.0, 0.0, 0.487], ["Ga", 0.1667, 0.3333, 0.487], ["Ga", 0.3333, 0.6667, 0.487], ["Ga", 0.3333, 0.1667, 0.487], ["Ga", 0.5, 0.5, 0.487], ["Ga", 0.6667, 0.8333, 0.487], ["Ga", 0.5, 0.0, 0.487], ["Ga", 0.6667, 0.3333, 0.487], ["Ga", 0.8333, 0.6667, 0.487], ["Ga", 0.8333, 0.1667, 0.487], ["N", 0.1667, 0.6667, 0.4734], ["N", 0.3333, 1.0, 0.4734], ["N", 0.1667, 0.1667, 0.4734], ["N", 0.3333, 0.5, 0.4734], ["N", 0.5, 0.8333, 0.4734], ["N", 0.5, 0.3333, 0.4734], ["N", 0.6667, 0.6667, 0.4734], ["N", 0.8333, 1.0, 0.4734], ["N", 0.6667, 0.1667, 0.4734], ["N", 0.8333, 0.5, 0.4734], ["N", 0.0, 0.8333, 0.4734], ["N", 1.0, 0.3333, 0.4734], ["Ga", 0.1667, 0.6667, 0.4317], ["Ga", 0.3333, 1.0, 0.4317], ["Ga", 0.1667, 0.1667, 0.4317], ["Ga", 0.3333, 0.5, 0.4317], ["Ga", 0.5, 0.8333, 0.4317], ["Ga", 0.5, 0.3333, 0.4317], ["Ga", 0.6667, 0.6667, 0.4317], ["Ga", 0.8333, 1.0, 0.4317], ["Ga", 0.6667, 0.1667, 0.4317], ["Ga", 0.8333, 0.5, 0.4317], ["Ga", 0.0, 0.8333, 0.4317], ["Ga", 1.0, 0.3333, 0.4317], ["N", 0.0, 0.5, 0.4181], ["N", 0.1667, 0.8333, 0.4181], ["N", 0.0, 0.0, 0.4181], ["N", 0.1667, 0.3333, 0.4181], ["N", 0.3333, 0.6667, 0.4181], ["N", 0.3333, 0.1667, 0.4181], ["N", 0.5, 0.5, 0.4181], ["N", 0.6667, 0.8333, 0.4181], ["N", 0.5, 0.0, 0.4181], ["N", 0.6667, 0.3333, 0.4181], ["N", 0.8333, 0.6667, 0.4181], ["N", 0.8333, 0.1667, 0.4181], ["Ga", 0.0, 0.5, 0.3764], ["Ga", 0.1667, 0.8333, 0.3764], ["Ga", 0.0, 0.0, 0.3764], ["Ga", 0.1667, 0.3333, 0.3764], ["Ga", 0.3333, 0.6667, 0.3764], ["Ga", 0.3333, 0.1667, 0.3764], ["Ga", 0.5, 0.5, 0.3764], ["Ga", 0.6667, 0.8333, 0.3764], ["Ga", 0.5, 0.0, 0.3764], ["Ga", 0.6667, 0.3333, 0.3764], ["Ga", 0.8333, 0.6667, 0.3764], ["Ga", 0.8333, 0.1667, 0.3764], ["N", 0.1667, 0.6667, 0.3628], ["N", 0.3333, 1.0, 0.3628], ["N", 0.1667, 0.1667, 0.3628], ["N", 0.3333, 0.5, 0.3628], ["N", 0.5, 0.8333, 0.3628], ["N", 0.5, 0.3333, 0.3628], ["N", 0.6667, 0.6667, 0.3628], ["N", 0.8333, 1.0, 0.3628], ["N", 0.6667, 0.1667, 0.3628], ["N", 0.8333, 0.5, 0.3628], ["N", 0.0, 0.8333, 0.3628], ["N", 1.0, 0.3333, 0.3628], ["H", 0.3333, 1.0, 0.341], ["H", 0.1667, 0.1667, 0.341], ["H", 0.3333, 0.5, 0.341], ["H", 0.5, 0.8333, 0.341], ["H", 0.6667, 0.6667, 0.341], ["H", 0.6667, 0.1667, 0.341], ["H", 0.8333, 0.5, 0.341], ["H", 0.0, 0.8333, 0.341], ["H", 1.0, 0.3333, 0.341], ["Ga", 0.9993, 0.4925, 0.997], ["Ga", 0.1696, 0.8307, 0.9995], ["Ga", 0.9909, 0.9934, 1.0], ["Ga", 0.1661, 0.3286, 0.0014], ["Ga", 0.3387, 0.6722, 0.9988], ["Ga", 0.3243, 0.1643, 0.9981], ["Ga", 0.5027, 0.4985, 0.0006], ["Ga", 0.6664, 0.8336, 0.0037], ["Ga", 0.5035, 0.0051, 0.9996], ["Ga", 0.6636, 0.3281, 0.0026], ["Ga", 0.8335, 0.6604, 0.001], ["Ga", 0.8348, 0.1613, 0.0028], ["N", 0.166, 0.662, 0.0123], ["N", 0.3346, 0.0025, 0.0122], ["N", 0.1597, 0.1596, 0.0141], ["N", 0.3338, 0.4999, 0.0127], ["N", 0.4993, 0.8379, 0.0144], ["N", 0.494, 0.3275, 0.0138], ["N", 0.6683, 0.665, 0.0141], ["N", 0.8327, 0.9965, 0.0169], ["N", 0.6687, 0.165, 0.0146], ["N", 0.8338, 0.4942, 0.0137], ["N", 0.0012, 0.8299, 0.0124], ["N", 0.0016, 0.3308, 0.0141], ["Ga", 0.1663, 0.6654, 0.0543], ["Ga", 0.3338, 0.0009, 0.0545], ["Ga", 0.1657, 0.1655, 0.0554], ["Ga", 0.3334, 0.5005, 0.0549], ["Ga", 0.4993, 0.8342, 0.0556], ["Ga", 0.4983, 0.332, 0.0553], ["Ga", 0.6671, 0.6662, 0.0557], ["Ga", 0.8341, 0.0, 0.0569], ["Ga", 0.6667, 0.1657, 0.0559], ["Ga", 0.8344, 0.4992, 0.0552], ["Ga", 0.0006, 0.8334, 0.0548], ["Ga", 0.0005, 0.3338, 0.0554], ["N", 0.0, 0.5, 0.069], ["N", 0.1667, 0.8333, 0.069], ["N", 0.0, 0.0, 0.069], ["N", 0.1667, 0.3333, 0.069], ["N", 0.3333, 0.6667, 0.069], ["N", 0.3333, 0.1667, 0.069], ["N", 0.5, 0.5, 0.069], ["N", 0.6667, 0.8333, 0.069], ["N", 0.5, 0.0, 0.069], ["N", 0.6667, 0.3333, 0.069], ["N", 0.8333, 0.6667, 0.069], ["N", 0.8333, 0.1667, 0.069], ["Ga", 0.0, 0.5, 0.1106], ["Ga", 0.1667, 0.8333, 0.1106], ["Ga", 0.0, 0.0, 0.1106], ["Ga", 0.1667, 0.3333, 0.1106], ["Ga", 0.3333, 0.6667, 0.1106], ["Ga", 0.3333, 0.1667, 0.1106], ["Ga", 0.5, 0.5, 0.1106], ["Ga", 0.6667, 0.8333, 0.1106], ["Ga", 0.5, 0.0, 0.1106], ["Ga", 0.6667, 0.3333, 0.1106], ["Ga", 0.8333, 0.6667, 0.1106], ["Ga", 0.8333, 0.1667, 0.1106], ["N", 0.1667, 0.6667, 0.1243], ["N", 0.3333, 1.0, 0.1243], ["N", 0.1667, 0.1667, 0.1243], ["N", 0.3333, 0.5, 0.1243], ["N", 0.5, 0.8333, 0.1243], ["N", 0.5, 0.3333, 0.1243], ["N", 0.6667, 0.6667, 0.1243], ["N", 0.8333, 1.0, 0.1243], ["N", 0.6667, 0.1667, 0.1243], ["N", 0.8333, 0.5, 0.1243], ["N", 0.0, 0.8333, 0.1243], ["N", 1.0, 0.3333, 0.1243], ["Ga", 0.1667, 0.6667, 0.166], ["Ga", 0.3333, 1.0, 0.166], ["Ga", 0.1667, 0.1667, 0.166], ["Ga", 0.3333, 0.5, 0.166], ["Ga", 0.5, 0.8333, 0.166], ["Ga", 0.5, 0.3333, 0.166], ["Ga", 0.6667, 0.6667, 0.166], ["Ga", 0.8333, 1.0, 0.166], ["Ga", 0.6667, 0.1667, 0.166], ["Ga", 0.8333, 0.5, 0.166], ["Ga", 0.0, 0.8333, 0.166], ["Ga", 1.0, 0.3333, 0.166], ["N", 0.0, 0.5, 0.1796], ["N", 0.1667, 0.8333, 0.1796], ["N", 0.0, 0.0, 0.1796], ["N", 0.1667, 0.3333, 0.1796], ["N", 0.3333, 0.6667, 0.1796], ["N", 0.3333, 0.1667, 0.1796], ["N", 0.5, 0.5, 0.1796], ["N", 0.6667, 0.8333, 0.1796], ["N", 0.5, 0.0, 0.1796], ["N", 0.6667, 0.3333, 0.1796], ["N", 0.8333, 0.6667, 0.1796], ["N", 0.8333, 0.1667, 0.1796], ["Ga", 0.0, 0.5, 0.2213], ["Ga", 0.1667, 0.8333, 0.2213], ["Ga", 0.0, 0.0, 0.2213], ["Ga", 0.1667, 0.3333, 0.2213], ["Ga", 0.3333, 0.6667, 0.2213], ["Ga", 0.3333, 0.1667, 0.2213], ["Ga", 0.5, 0.5, 0.2213], ["Ga", 0.6667, 0.8333, 0.2213], ["Ga", 0.5, 0.0, 0.2213], ["Ga", 0.6667, 0.3333, 0.2213], ["Ga", 0.8333, 0.6667, 0.2213], ["Ga", 0.8333, 0.1667, 0.2213], ["N", 0.1667, 0.6667, 0.2349], ["N", 0.3333, 1.0, 0.2349], ["N", 0.1667, 0.1667, 0.2349], ["N", 0.3333, 0.5, 0.2349], ["N", 0.5, 0.8333, 0.2349], ["N", 0.5, 0.3333, 0.2349], ["N", 0.6667, 0.6667, 0.2349], ["N", 0.8333, 1.0, 0.2349], ["N", 0.6667, 0.1667, 0.2349], ["N", 0.8333, 0.5, 0.2349], ["N", 0.0, 0.8333, 0.2349], ["N", 1.0, 0.3333, 0.2349], ["H", 0.3333, 1.0, 0.2567], ["H", 0.1667, 0.1667, 0.2567], ["H", 0.3333, 0.5, 0.2567], ["H", 0.5, 0.8333, 0.2567], ["H", 0.6667, 0.6667, 0.2567], ["H", 0.6667, 0.1667, 0.2567], ["H", 0.8333, 0.5, 0.2567], ["H", 0.0, 0.8333, 0.2567], ["H", 1.0, 0.3333, 0.2567], ["O", 0.8381, 0.1299, 0.9642], ["B", 0.5412, 0.5559, 0.6579], ["O", 0.8643, 0.3736, 0.7294], ["O", 0.6525, 0.8625, 0.6388], ["O", 0.1892, 0.5372, 0.6247], ["O", 0.2101, 0.8395, 0.9611], ["Y", 0.6564, 0.5866, 0.7133], ["B", 0.8718, 0.6999, 0.9389], ["B", 0.3085, 0.6164, 0.7016], ["O", 0.4492, 0.4209, 0.9079], ["B", 0.7143, 0.8161, 0.6581], ["B", 0.9676, 0.2205, 0.8724], ["Y", 0.3549, 0.5162, 0.9376], ["O", 0.1928, 0.5055, 0.693], ["O", 0.5291, 0.427, 0.8606], ["B", 0.8221, 0.4926, 0.6386], ["B", 0.1485, 0.8524, 0.9383], ["Y", 0.6606, 0.1656, 0.8744], ["O", 0.0109, 0.5229, 0.8422], ["Y", 0.4913, 0.2386, 0.6801], ["B", 0.531, 0.869, 0.8517], ["B", 0.2232, 0.0909, 0.8184], ["B", 0.4312, 0.6343, 0.7443], ["O", 0.8661, 0.6824, 0.6989], ["O", 0.5274, 0.5884, 0.7537], ["Y", 0.0716, 0.4007, 0.6584], ["B", 0.8187, 0.9906, 0.9548], ["O", 0.0348, 0.9982, 0.6358], ["O", 0.8307, 0.5688, 0.8268], ["O", 0.1771, 0.4371, 0.9063], ["O", 0.6861, 0.8731, 0.9657], ["O", 0.1809, 0.7261, 0.8158], ["O", 0.4798, 0.5483, 0.6329], ["O", 0.77, 0.3503, 0.8462], ["Y", 0.9821, 0.2921, 0.934], ["O", 0.3401, 0.2228, 0.8102], ["O", 0.1978, 0.5261, 0.8167], ["B", 0.9779, 0.9278, 0.6603], ["O", 0.1003, 0.7272, 0.699], ["B", 0.1852, 0.194, 0.9471], ["O", 0.7887, 0.679, 0.9162], ["O", 0.7072, 0.345, 0.638], ["O", 0.939, 0.0853, 0.8674], ["O", 0.9411, 0.7251, 0.7751], ["B", 0.3793, 0.0559, 0.8514], ["B", 0.2223, 0.2224, 0.6507], ["O", 0.5062, 0.1538, 0.8421], ["Y", 0.5545, 0.8768, 0.9326], ["B", 0.9122, 0.608, 0.7626], ["O", 0.6085, 0.9488, 0.8744], ["Y", 0.2582, 0.3668, 0.8203], ["O", 0.4573, 0.5654, 0.803], ["B", 0.3376, 0.9423, 0.6478], ["O", 0.2536, 0.0093, 0.8393], ["O", 0.5236, 0.9899, 0.728], ["Y", 0.6331, 0.4543, 0.9318], ["O", 0.5337, 0.0454, 0.9584], ["O", 0.06, 0.3794, 0.7507], ["O", 0.3295, 0.754, 0.6983], ["O", 0.6313, 0.2962, 0.9634], ["O", 0.5512, 0.8938, 0.824], ["Y", 0.9449, 0.9389, 0.9063], ["B", 0.1258, 0.5904, 0.8247], ["O", 0.3887, 0.9998, 0.8776], ["O", 0.8209, 0.6155, 0.9621], ["O", 0.6636, 0.1722, 0.6722], ["O", 0.2741, 0.8897, 0.7302], ["O", 0.3389, 0.8009, 0.9045], ["B", 0.0171, 0.0393, 0.8511], ["O", 0.1753, 0.3101, 0.9604], ["O", 0.6155, 0.2075, 0.9184], ["O", 0.1811, 0.2041, 0.6786], ["B", 0.1929, 0.4261, 0.7604], ["Y", 0.3835, 0.7243, 0.7995], ["O", 0.2691, 0.1522, 0.9597], ["Y", 0.2693, 0.1555, 0.7609], ["O", 0.9798, 0.9057, 0.8568], ["B", 0.5929, 0.1787, 0.9468], ["O", 0.5241, 0.4513, 0.675], ["B", 0.2115, 0.1741, 0.7063], ["O", 0.4032, 0.742, 0.8593], ["B", 0.9998, 0.7659, 0.6926], ["B", 0.3092, 0.9047, 0.8975], ["O", 0.1176, 0.1184, 0.7268], ["B", 0.4418, 0.4313, 0.8792], ["B", 0.8713, 0.4832, 0.8387], ["O", 0.632, 0.6871, 0.6706], ["O", 0.2925, 0.5688, 0.7578], ["Y", 0.5462, 0.9419, 0.6783], ["O", 0.4883, 0.7859, 0.7534], ["O", 0.9985, 0.5483, 0.7643], ["O", 0.0077, 0.8091, 0.936], ["O", 0.4186, 0.6098, 0.714], ["O", 0.8444, 0.8965, 0.6677], ["O", 0.6401, 0.8773, 0.7123], ["O", 0.9515, 0.5076, 0.6395], ["B", 0.5157, 0.5287, 0.7809], ["O", 0.4185, 0.077, 0.7606], ["O", 0.1633, 0.2878, 0.6353], ["B", 0.3995, 0.7356, 0.8883], ["O", 0.3917, 0.6986, 0.9611], ["O", 0.1237, 0.1323, 0.8347], ["O", 0.5579, 0.4354, 0.7829], ["O", 0.0915, 0.3265, 0.8612], ["O", 0.3497, 0.2152, 0.713], ["O", 0.4633, 0.6849, 0.9048], ["B", 0.7388, 0.2384, 0.6496], ["B", 0.4053, 0.988, 0.7409], ["O", 0.2131, 0.9174, 0.9128], ["O", 0.794, 0.9861, 0.9239], ["Y", 0.5927, 0.3671, 0.823], ["O", 0.212, 0.8648, 0.6357], ["O", 0.4625, 0.9657, 0.634], ["O", 0.885, 0.2441, 0.8895], ["O", 0.5129, 0.4935, 0.9617], ["O", 0.7894, 0.5293, 0.7466], ["O", 0.8406, 0.22, 0.6374], ["O", 0.2262, 0.337, 0.7731], ["O", 0.1436, 0.003, 0.7955], ["O", 0.3261, 0.4396, 0.868], ["O", 0.7876, 0.5908, 0.6337], ["Y", 0.0252, 0.7957, 0.8165], ["B", 0.9767, 0.4358, 0.7481], ["O", 0.9942, 0.4522, 0.9595], ["B", 0.5589, 0.885, 0.7323], ["O", 0.0511, 0.8891, 0.6774], ["B", 0.1983, 0.4051, 0.8802], ["B", 0.2331, 0.7964, 0.7083], ["O", 0.3695, 0.9957, 0.6748], ["O", 0.3271, 0.2016, 0.6392], ["B", 0.77, 0.4205, 0.7286], ["O", 0.661, 0.3774, 0.7108], ["O", 0.1119, 0.1507, 0.9223], ["O", 0.9361, 0.9737, 0.9621]]}, "structure_after_r2scan": {"lattice_angstrom": [[9.567, 5.524, 0.0], [-9.567, 5.524, 0.0], [0.0, 0.0, 46.944]], "sites_fractional": [["Ga", 0.0194, 0.5114, 0.6], ["Ga", 0.1714, 0.8416, 0.5982], ["Ga", 0.0015, 0.0015, 0.5982], ["Ga", 0.1725, 0.3376, 0.5972], ["Ga", 0.3188, 0.6519, 0.5975], ["Ga", 0.3313, 0.1731, 0.5987], ["Ga", 0.5018, 0.5076, 0.5967], ["Ga", 0.6611, 0.8357, 0.5992], ["Ga", 0.4913, 0.9924, 0.5961], ["Ga", 0.6699, 0.3343, 0.5943], ["Ga", 0.8324, 0.6624, 0.5966], ["Ga", 0.8359, 0.1728, 0.5978], ["N", 0.168, 0.6783, 0.5825], ["N", 0.3348, 0.0103, 0.5835], ["N", 0.1659, 0.1665, 0.5833], ["N", 0.3351, 0.4978, 0.5818], ["N", 0.4918, 0.8244, 0.5847], ["N", 0.5034, 0.3384, 0.5852], ["N", 0.6713, 0.6746, 0.5844], ["N", 0.832, 0.0028, 0.5859], ["N", 0.6634, 0.1622, 0.5846], ["N", 0.8394, 0.4983, 0.5831], ["N", 0.999, 0.8324, 0.585], ["N", 0.0025, 0.3361, 0.5846], ["Ga", 0.1662, 0.6679, 0.5421], ["Ga", 0.3327, 0.0013, 0.5424], ["Ga", 0.1667, 0.1667, 0.5424], ["Ga", 0.333, 0.4995, 0.5415], ["Ga", 0.4984, 0.8307, 0.5428], ["Ga", 0.4993, 0.3337, 0.5426], ["Ga", 0.6676, 0.6683, 0.5426], ["Ga", 0.8335, 0.0003, 0.5433], ["Ga", 0.6664, 0.1655, 0.5422], ["Ga", 0.8357, 0.5006, 0.5421], ["Ga", 0.0004, 0.8331, 0.543], ["Ga", 0.0009, 0.3346, 0.5429], ["N", 0.0, 0.5, 0.5287], ["N", 0.1667, 0.8333, 0.5287], ["N", 0.0, 0.0, 0.5287], ["N", 0.1667, 0.3333, 0.5287], ["N", 0.3333, 0.6667, 0.5287], ["N", 0.3333, 0.1667, 0.5287], ["N", 0.5, 0.5, 0.5287], ["N", 0.6667, 0.8333, 0.5287], ["N", 0.5, 0.0, 0.5287], ["N", 0.6667, 0.3333, 0.5287], ["N", 0.8333, 0.6667, 0.5287], ["N", 0.8333, 0.1667, 0.5287], ["Ga", 0.0, 0.5, 0.487], ["Ga", 0.1667, 0.8333, 0.487], ["Ga", 0.0, 0.0, 0.487], ["Ga", 0.1667, 0.3333, 0.487], ["Ga", 0.3333, 0.6667, 0.487], ["Ga", 0.3333, 0.1667, 0.487], ["Ga", 0.5, 0.5, 0.487], ["Ga", 0.6667, 0.8333, 0.487], ["Ga", 0.5, 0.0, 0.487], ["Ga", 0.6667, 0.3333, 0.487], ["Ga", 0.8333, 0.6667, 0.487], ["Ga", 0.8333, 0.1667, 0.487], ["N", 0.1667, 0.6667, 0.4734], ["N", 0.3333, 1.0, 0.4734], ["N", 0.1667, 0.1667, 0.4734], ["N", 0.3333, 0.5, 0.4734], ["N", 0.5, 0.8333, 0.4734], ["N", 0.5, 0.3333, 0.4734], ["N", 0.6667, 0.6667, 0.4734], ["N", 0.8333, 1.0, 0.4734], ["N", 0.6667, 0.1667, 0.4734], ["N", 0.8333, 0.5, 0.4734], ["N", 0.0, 0.8333, 0.4734], ["N", 1.0, 0.3333, 0.4734], ["Ga", 0.1667, 0.6667, 0.4317], ["Ga", 0.3333, 1.0, 0.4317], ["Ga", 0.1667, 0.1667, 0.4317], ["Ga", 0.3333, 0.5, 0.4317], ["Ga", 0.5, 0.8333, 0.4317], ["Ga", 0.5, 0.3333, 0.4317], ["Ga", 0.6667, 0.6667, 0.4317], ["Ga", 0.8333, 1.0, 0.4317], ["Ga", 0.6667, 0.1667, 0.4317], ["Ga", 0.8333, 0.5, 0.4317], ["Ga", 0.0, 0.8333, 0.4317], ["Ga", 1.0, 0.3333, 0.4317], ["N", 0.0, 0.5, 0.4181], ["N", 0.1667, 0.8333, 0.4181], ["N", 0.0, 0.0, 0.4181], ["N", 0.1667, 0.3333, 0.4181], ["N", 0.3333, 0.6667, 0.4181], ["N", 0.3333, 0.1667, 0.4181], ["N", 0.5, 0.5, 0.4181], ["N", 0.6667, 0.8333, 0.4181], ["N", 0.5, 0.0, 0.4181], ["N", 0.6667, 0.3333, 0.4181], ["N", 0.8333, 0.6667, 0.4181], ["N", 0.8333, 0.1667, 0.4181], ["Ga", 0.0, 0.5, 0.3764], ["Ga", 0.1667, 0.8333, 0.3764], ["Ga", 0.0, 0.0, 0.3764], ["Ga", 0.1667, 0.3333, 0.3764], ["Ga", 0.3333, 0.6667, 0.3764], ["Ga", 0.3333, 0.1667, 0.3764], ["Ga", 0.5, 0.5, 0.3764], ["Ga", 0.6667, 0.8333, 0.3764], ["Ga", 0.5, 0.0, 0.3764], ["Ga", 0.6667, 0.3333, 0.3764], ["Ga", 0.8333, 0.6667, 0.3764], ["Ga", 0.8333, 0.1667, 0.3764], ["N", 0.1667, 0.6667, 0.3628], ["N", 0.3333, 1.0, 0.3628], ["N", 0.1667, 0.1667, 0.3628], ["N", 0.3333, 0.5, 0.3628], ["N", 0.5, 0.8333, 0.3628], ["N", 0.5, 0.3333, 0.3628], ["N", 0.6667, 0.6667, 0.3628], ["N", 0.8333, 1.0, 0.3628], ["N", 0.6667, 0.1667, 0.3628], ["N", 0.8333, 0.5, 0.3628], ["N", 0.0, 0.8333, 0.3628], ["N", 1.0, 0.3333, 0.3628], ["H", 0.3333, 1.0, 0.341], ["H", 0.1667, 0.1667, 0.341], ["H", 0.3333, 0.5, 0.341], ["H", 0.5, 0.8333, 0.341], ["H", 0.6667, 0.6667, 0.341], ["H", 0.6667, 0.1667, 0.341], ["H", 0.8333, 0.5, 0.341], ["H", 0.0, 0.8333, 0.341], ["H", 1.0, 0.3333, 0.341], ["Ga", 0.9998, 0.493, 0.9967], ["Ga", 0.1694, 0.8315, 0.9996], ["Ga", 0.9902, 0.9928, 0.9998], ["Ga", 0.1664, 0.3295, 0.0011], ["Ga", 0.3392, 0.674, 0.9983], ["Ga", 0.3237, 0.1646, 0.998], ["Ga", 0.5031, 0.4997, 0.0004], ["Ga", 0.6662, 0.8345, 0.0034], ["Ga", 0.504, 0.0064, 0.9992], ["Ga", 0.6635, 0.329, 0.0022], ["Ga", 0.8348, 0.6621, 0.0006], ["Ga", 0.8361, 0.1622, 0.0028], ["N", 0.1663, 0.6629, 0.0121], ["N", 0.3352, 0.0034, 0.0122], ["N", 0.1592, 0.1601, 0.0139], ["N", 0.3344, 0.5013, 0.0125], ["N", 0.4994, 0.8392, 0.0143], ["N", 0.494, 0.3282, 0.0135], ["N", 0.6693, 0.6663, 0.0138], ["N", 0.8329, 0.9968, 0.0169], ["N", 0.6695, 0.1662, 0.0143], ["N", 0.8339, 0.495, 0.0134], ["N", 0.0017, 0.8307, 0.0127], ["N", 0.0024, 0.3317, 0.0142], ["Ga", 0.1663, 0.6654, 0.0542], ["Ga", 0.334, 0.0011, 0.0545], ["Ga", 0.1655, 0.1656, 0.0552], ["Ga", 0.3333, 0.5007, 0.0547], ["Ga", 0.4991, 0.8344, 0.0555], ["Ga", 0.4982, 0.3321, 0.0551], ["Ga", 0.6673, 0.6665, 0.0555], ["Ga", 0.8341, 0.0, 0.0568], ["Ga", 0.6668, 0.1659, 0.0557], ["Ga", 0.8344, 0.4993, 0.055], ["Ga", 0.0005, 0.8335, 0.0548], ["Ga", 0.0007, 0.334, 0.0553], ["N", 0.0, 0.5, 0.069], ["N", 0.1667, 0.8333, 0.069], ["N", 0.0, 0.0, 0.069], ["N", 0.1667, 0.3333, 0.069], ["N", 0.3333, 0.6667, 0.069], ["N", 0.3333, 0.1667, 0.069], ["N", 0.5, 0.5, 0.069], ["N", 0.6667, 0.8333, 0.069], ["N", 0.5, 0.0, 0.069], ["N", 0.6667, 0.3333, 0.069], ["N", 0.8333, 0.6667, 0.069], ["N", 0.8333, 0.1667, 0.069], ["Ga", 0.0, 0.5, 0.1106], ["Ga", 0.1667, 0.8333, 0.1106], ["Ga", 0.0, 0.0, 0.1106], ["Ga", 0.1667, 0.3333, 0.1106], ["Ga", 0.3333, 0.6667, 0.1106], ["Ga", 0.3333, 0.1667, 0.1106], ["Ga", 0.5, 0.5, 0.1106], ["Ga", 0.6667, 0.8333, 0.1106], ["Ga", 0.5, 0.0, 0.1106], ["Ga", 0.6667, 0.3333, 0.1106], ["Ga", 0.8333, 0.6667, 0.1106], ["Ga", 0.8333, 0.1667, 0.1106], ["N", 0.1667, 0.6667, 0.1243], ["N", 0.3333, 1.0, 0.1243], ["N", 0.1667, 0.1667, 0.1243], ["N", 0.3333, 0.5, 0.1243], ["N", 0.5, 0.8333, 0.1243], ["N", 0.5, 0.3333, 0.1243], ["N", 0.6667, 0.6667, 0.1243], ["N", 0.8333, 1.0, 0.1243], ["N", 0.6667, 0.1667, 0.1243], ["N", 0.8333, 0.5, 0.1243], ["N", 0.0, 0.8333, 0.1243], ["N", 1.0, 0.3333, 0.1243], ["Ga", 0.1667, 0.6667, 0.166], ["Ga", 0.3333, 1.0, 0.166], ["Ga", 0.1667, 0.1667, 0.166], ["Ga", 0.3333, 0.5, 0.166], ["Ga", 0.5, 0.8333, 0.166], ["Ga", 0.5, 0.3333, 0.166], ["Ga", 0.6667, 0.6667, 0.166], ["Ga", 0.8333, 1.0, 0.166], ["Ga", 0.6667, 0.1667, 0.166], ["Ga", 0.8333, 0.5, 0.166], ["Ga", 0.0, 0.8333, 0.166], ["Ga", 1.0, 0.3333, 0.166], ["N", 0.0, 0.5, 0.1796], ["N", 0.1667, 0.8333, 0.1796], ["N", 0.0, 0.0, 0.1796], ["N", 0.1667, 0.3333, 0.1796], ["N", 0.3333, 0.6667, 0.1796], ["N", 0.3333, 0.1667, 0.1796], ["N", 0.5, 0.5, 0.1796], ["N", 0.6667, 0.8333, 0.1796], ["N", 0.5, 0.0, 0.1796], ["N", 0.6667, 0.3333, 0.1796], ["N", 0.8333, 0.6667, 0.1796], ["N", 0.8333, 0.1667, 0.1796], ["Ga", 0.0, 0.5, 0.2213], ["Ga", 0.1667, 0.8333, 0.2213], ["Ga", 0.0, 0.0, 0.2213], ["Ga", 0.1667, 0.3333, 0.2213], ["Ga", 0.3333, 0.6667, 0.2213], ["Ga", 0.3333, 0.1667, 0.2213], ["Ga", 0.5, 0.5, 0.2213], ["Ga", 0.6667, 0.8333, 0.2213], ["Ga", 0.5, 0.0, 0.2213], ["Ga", 0.6667, 0.3333, 0.2213], ["Ga", 0.8333, 0.6667, 0.2213], ["Ga", 0.8333, 0.1667, 0.2213], ["N", 0.1667, 0.6667, 0.2349], ["N", 0.3333, 1.0, 0.2349], ["N", 0.1667, 0.1667, 0.2349], ["N", 0.3333, 0.5, 0.2349], ["N", 0.5, 0.8333, 0.2349], ["N", 0.5, 0.3333, 0.2349], ["N", 0.6667, 0.6667, 0.2349], ["N", 0.8333, 1.0, 0.2349], ["N", 0.6667, 0.1667, 0.2349], ["N", 0.8333, 0.5, 0.2349], ["N", 0.0, 0.8333, 0.2349], ["N", 1.0, 0.3333, 0.2349], ["H", 0.3333, 1.0, 0.2567], ["H", 0.1667, 0.1667, 0.2567], ["H", 0.3333, 0.5, 0.2567], ["H", 0.5, 0.8333, 0.2567], ["H", 0.6667, 0.6667, 0.2567], ["H", 0.6667, 0.1667, 0.2567], ["H", 0.8333, 0.5, 0.2567], ["H", 0.0, 0.8333, 0.2567], ["H", 1.0, 0.3333, 0.2567], ["O", 0.8475, 0.1317, 0.9645], ["B", 0.5409, 0.562, 0.6579], ["O", 0.8779, 0.3885, 0.7246], ["O", 0.6516, 0.8663, 0.6389], ["O", 0.1891, 0.538, 0.6251], ["O", 0.2047, 0.8407, 0.9612], ["Y", 0.6565, 0.592, 0.7132], ["B", 0.876, 0.707, 0.9383], ["B", 0.3004, 0.63, 0.7028], ["O", 0.4471, 0.4196, 0.9086], ["B", 0.7152, 0.8219, 0.6582], ["B", 0.9661, 0.2207, 0.8717], ["Y", 0.3564, 0.5206, 0.9372], ["O", 0.1841, 0.5252, 0.6926], ["O", 0.5342, 0.4089, 0.8631], ["B", 0.8213, 0.4934, 0.6388], ["B", 0.1532, 0.8582, 0.9374], ["Y", 0.6628, 0.1769, 0.8727], ["O", 0.0099, 0.5662, 0.8374], ["Y", 0.4938, 0.2459, 0.6792], ["B", 0.5456, 0.8768, 0.8509], ["B", 0.2207, 0.0895, 0.8188], ["B", 0.4265, 0.6369, 0.7447], ["O", 0.8676, 0.7041, 0.7015], ["O", 0.5206, 0.5858, 0.753], ["Y", 0.0725, 0.4031, 0.6589], ["B", 0.8189, 0.9898, 0.9549], ["O", 0.0371, 0.0041, 0.6359], ["O", 0.805, 0.5653, 0.8235], ["O", 0.1819, 0.4335, 0.9055], ["O", 0.6835, 0.8775, 0.9657], ["O", 0.2044, 0.7432, 0.8128], ["O", 0.482, 0.5562, 0.6326], ["O", 0.778, 0.3566, 0.8428], ["Y", 0.9836, 0.2913, 0.9333], ["O", 0.3355, 0.2255, 0.8119], ["O", 0.1956, 0.5301, 0.8185], ["B", 0.98, 0.9371, 0.6608], ["O", 0.1022, 0.7527, 0.7049], ["B", 0.1852, 0.1951, 0.9472], ["O", 0.7839, 0.6882, 0.9174], ["O", 0.7058, 0.345, 0.6378], ["O", 0.9352, 0.0845, 0.8669], ["O", 0.9439, 0.7225, 0.7743], ["B", 0.383, 0.0618, 0.8506], ["B", 0.2308, 0.2295, 0.6509], ["O", 0.5075, 0.1504, 0.8388], ["Y", 0.5564, 0.8822, 0.9317], ["B", 0.9132, 0.6052, 0.7616], ["O", 0.6136, 0.9585, 0.8741], ["Y", 0.2416, 0.359, 0.8195], ["O", 0.4568, 0.5469, 0.8031], ["B", 0.336, 0.9451, 0.6483], ["O", 0.2523, 0.0163, 0.8413], ["O", 0.5355, 0.9983, 0.7299], ["Y", 0.6353, 0.4603, 0.9315], ["O", 0.5367, 0.05, 0.9582], ["O", 0.0637, 0.3818, 0.7477], ["O", 0.3276, 0.77, 0.7017], ["O", 0.632, 0.3008, 0.9629], ["O", 0.5733, 0.8972, 0.8233], ["Y", 0.9402, 0.9384, 0.9052], ["B", 0.134, 0.6082, 0.8226], ["O", 0.3995, 0.0144, 0.8775], ["O", 0.8322, 0.6235, 0.9616], ["O", 0.6639, 0.1741, 0.6723], ["O", 0.2898, 0.9204, 0.7328], ["O", 0.3394, 0.8044, 0.9018], ["B", 0.0085, 0.0343, 0.85], ["O", 0.1788, 0.3135, 0.9602], ["O", 0.6234, 0.2115, 0.9181], ["O", 0.1988, 0.215, 0.6792], ["B", 0.1917, 0.4271, 0.7599], ["Y", 0.3978, 0.7239, 0.8014], ["O", 0.2678, 0.1517, 0.9597], ["Y", 0.2884, 0.1671, 0.7618], ["O", 0.9731, 0.902, 0.8563], ["B", 0.5966, 0.1834, 0.9464], ["O", 0.5191, 0.4566, 0.6751], ["B", 0.2266, 0.1841, 0.7072], ["O", 0.4153, 0.748, 0.8576], ["B", 0.0025, 0.7873, 0.696], ["B", 0.3185, 0.916, 0.8968], ["O", 0.1328, 0.1285, 0.7276], ["B", 0.4426, 0.4189, 0.8796], ["B", 0.8621, 0.4925, 0.8346], ["O", 0.6348, 0.6922, 0.6705], ["O", 0.2915, 0.5708, 0.7596], ["Y", 0.5449, 0.9465, 0.6794], ["O", 0.4896, 0.7881, 0.7544], ["O", 0.9983, 0.5444, 0.7632], ["O", 0.0126, 0.8071, 0.9315], ["O", 0.406, 0.6136, 0.7145], ["O", 0.8453, 0.9044, 0.6674], ["O", 0.6366, 0.8738, 0.7124], ["O", 0.9499, 0.5071, 0.6396], ["B", 0.5017, 0.5105, 0.7786], ["O", 0.4465, 0.0989, 0.7634], ["O", 0.1675, 0.2917, 0.6358], ["B", 0.404, 0.7408, 0.8866], ["O", 0.3911, 0.703, 0.9606], ["O", 0.1102, 0.1247, 0.8324], ["O", 0.5286, 0.4051, 0.7774], ["O", 0.0913, 0.326, 0.8605], ["O", 0.3655, 0.2257, 0.7141], ["O", 0.4648, 0.6896, 0.9039], ["B", 0.7382, 0.2394, 0.6496], ["B", 0.4249, 0.0079, 0.7434], ["O", 0.2302, 0.9332, 0.9137], ["O", 0.7941, 0.9883, 0.924], ["Y", 0.5804, 0.3639, 0.8204], ["O", 0.2103, 0.8665, 0.6362], ["O", 0.4609, 0.9667, 0.6347], ["O", 0.8855, 0.2476, 0.8887], ["O", 0.5159, 0.4994, 0.9616], ["O", 0.7894, 0.5265, 0.7459], ["O", 0.8399, 0.2208, 0.6374], ["O", 0.2199, 0.3356, 0.7731], ["O", 0.1549, 0.0019, 0.7952], ["O", 0.3265, 0.4233, 0.867], ["O", 0.7872, 0.5917, 0.634], ["Y", 0.0284, 0.7929, 0.8152], ["B", 0.9824, 0.4405, 0.7451], ["O", 0.9985, 0.451, 0.9594], ["B", 0.5621, 0.8872, 0.7332], ["O", 0.055, 0.9053, 0.679], ["B", 0.2017, 0.3988, 0.8795], ["B", 0.2382, 0.8203, 0.712], ["O", 0.3686, 0.0011, 0.6752], ["O", 0.333, 0.2067, 0.6386], ["B", 0.7791, 0.4299, 0.7254], ["O", 0.6742, 0.3922, 0.7068], ["O", 0.1078, 0.1492, 0.9229], ["O", 0.9311, 0.9632, 0.962]]}, "definitions": "The barrier for holes is the channel's valence edge less the insulator's, and that for electrons is the insulator's conduction edge less the channel's. By our own rule, the glass's valence edge passes over one filled level for every 20 anions, which in oxides usually puts it 0.2 to 0.7 eV under the highest, and with nitrogen can put it further. Its conduction edge passes over up to as many empty levels that are spread over fewer than ten atoms.", "run_times": ["r²SCAN and HSE06 on the channel's crystal (4 atoms): 11 s on 16 vCPUs (Intel Xeon).", "melt, quench and vibrations of the glass with PET-MAD, 6 runs (125 atoms): 1,434 to 1,742 s each on 4 vCPUs (Intel Xeon).", "r²SCAN relaxation of the glass in the DFT code, 6 runs (125 atoms): 213 to 490 s each on 16 vCPUs (AMD EPYC, Intel Xeon).", "levels of the glass in the DFT code, once with HSE06 and twice with dielectric-dependent PBE0, 6 runs (125 atoms): 249 to 910 s each on 16 vCPUs (AMD EPYC, Intel Xeon).", "melt and quench of the insulator on the channel with PET-MAD, 10 runs (302 atoms): 720 to 1,773 s each on 16 vCPUs (AMD EPYC, Intel Xeon).", "r²SCAN relaxation of the stack in the DFT code, 10 runs (392 atoms): 512 to 1,611 s each on 16 vCPUs (AMD EPYC, Intel Xeon)."]}